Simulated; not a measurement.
{"material": "amorphous SiO₂/largely crystalline HfO₂ with an oxide layer of 50% La and 50% Mg", "family": "dipole layers between amorphous silica and largely crystalline hafnia", "design": {"dopant": "La", "codopant": "Mg", "share": 50}, "added_cations_1e14_per_cm2": {"La": 3.63, "Mg": 3.63}, "method": "Learned potentials made this structure. NEP89 quenched the two films, and PET-MAD relaxed them, and then, with every mass set to 25 u, melted the middle of the stack at 5000 K, held it at 3200 K for 4.5 ps, cooled it to 1400 K in 9 ps and then to 100 K, and relaxed it. r²SCAN at 500 eV (PAW, Γ point, dipole correction) then relaxed it for up to 12 steps, towards 0.12 eV/Å. Atoms tagged 0 stayed where the potentials put them, and those tagged 2 moved as one body. The undoped stacks' and crystalline oxides' values were calculated beforehand in the DFT code, with the same PAW files. A threshold shift is the vacuum step of a blank, which is the same stack with a layer of HfO₂, less this stack's.", "check_against_measurements": "This method missed its check: for six elements, differences between mean shifts were 0.32 V off, where 0.25 was allowed and predicting no change gives 0.44. That supports a large change's direction, and not its size. The other quantities are unchecked.", "limits": "There is no silicon channel, gate metal or fixed charge, and the layer was put at the interface by hand. The potentials have no explicit long-range electrostatics. PET-MAD's energies favour large dipoles more than r²SCAN's do, so it probably exaggerates differences between layers. The slab's free faces can set its gap. The melt's height is fixed by an assumed volume for each oxide, which the added thickness mostly repeats.", "note": "This is one small glass. Its step scatters from glass to glass by 0.6 to 1.2 V, depending on the layer, so only the mean of many is a prediction. A state's shares are as the DFT code divides it among the atoms, and another division would give other shares.", "zero_of_the_shifts": "The blank only adds HfO₂ to HfO₂, which should shift nothing, yet its vacuum step lies 0.26 ± 0.05 V from that of the stack with no layer, for an unknown cause. So the zero of these shifts is unsure by about that much, and those from the blank were mostly more negative than the measured ones.", "threshold_shift_of_all_cells_V": {"mean": -0.512, "standard_error": 0.077, "cells": 128, "mean_from_the_stack_with_no_layer": -0.247}, "r2SCAN": {"vacuum_step_hafnia_less_silica_eV": -0.778, "slab_gap_eV": 4.5, "highest_filled_state_shares": {"Si": 0.0, "O": 0.93, "Hf": 0.03, "Mg": 0.01, "La": 0.03}, "lowest_empty_state_shares": {"Si": 0.0, "O": 0.39, "Hf": 0.6, "Mg": 0.0, "La": 0.0}, "threshold_shift_V": -1.134, "largest_force_left_eV_per_angstrom": 0.09, "dopants": {"La": {"effective_coordination_number": 6.21, "oxygen_bond_angstrom": 2.479, "share_of_its_oxygens_on_Si": 0.57, "share_of_its_oxygens_on_Hf": 0.57}, "Mg": {"effective_coordination_number": 4.36, "oxygen_bond_angstrom": 2.016, "share_of_its_oxygens_on_Si": 0.38, "share_of_its_oxygens_on_Hf": 0.62}}, "Si_O_Si_bridges": 41, "oxygens_on_one_Si": 14, "O_O_bonds": 0}, "structure_from_the_learned_potentials": {"cell_angstrom": [10.5, 10.5, 29.0], "elements": "Si Si O O O O Si Si O Si Si Si O O Si O O O O O Si Si Si O Si Si O O Si Si O Si O O O O O Si Si O O O O O O O O O O O Si O Si O O O Si O O O Si O O O O O O O O Si Si O O O O O O O O Hf Hf O Hf Hf O O Hf O O Hf Hf O O O Hf O O O O O O O Hf O O Hf Hf Hf Hf O O Hf Hf O O O Hf Hf O O O O O O Hf O O Hf Hf O O O O Hf O O Hf O O O Hf O Hf O Mg O O O La O La O O O Mg Mg La O O Mg O La", "tags": "010100010111011111010101011000001110111100011011101101011010000110011010122222112222222112211212121211111112222112212221112122121212211111221111111111111111111111", "positions_angstrom": [[0.085, 1.847, 6.41], [1.035, 8.123, 9.448], [5.733, 1.923, 9.072], [8.425, 0.268, 14.845], [9.48, 2.924, 5.778], [9.494, 8.159, 6.349], [8.336, 3.964, 6.405], [0.691, 8.612, 12.556], [6.788, 7.422, 6.12], [3.067, 2.774, 11.524], [6.859, 1.246, 9.99], [4.879, 9.673, 15.294], [6.843, 3.628, 5.831], [9.791, 5.592, 14.913], [5.066, 7.022, 11.079], [3.687, 1.338, 11.98], [5.77, 5.635, 10.662], [10.04, 9.624, 13.16], [8.656, 5.58, 6.301], [6.777, 5.807, 13.042], [0.212, 9.227, 6.701], [10.471, 3.289, 11.678], [4.4, 2.756, 8.677], [9.368, 2.322, 12.513], [8.275, 7.118, 6.781], [8.879, 7.199, 9.804], [8.004, 8.149, 14.456], [4.267, 8.167, 5.338], [3.259, 9.254, 6.088], [3.869, 7.798, 8.457], [1.657, 8.867, 5.977], [5.261, 3.991, 6.092], [6.999, 2.696, 13.936], [10.442, 6.94, 9.558], [0.992, 5.847, 19.11], [4.216, 2.88, 5.466], [4.652, 7.972, 9.825], [7.293, 9.19, 11.169], [7.125, 5.356, 11.547], [3.579, 3.186, 10.01], [1.594, 2.156, 5.86], [10.28, 0.24, 6.214], [2.362, 7.375, 8.884], [8.327, 6.099, 10.794], [1.186, 8.802, 10.952], [8.092, 7.309, 8.402], [8.35, 1.538, 9.428], [1.997, 8.979, 13.448], [6.778, 1.611, 11.555], [3.715, 9.208, 7.659], [7.673, 2.57, 12.52], [8.667, 8.619, 10.556], [5.203, 6.975, 6.017], [7.61, 3.863, 11.551], [8.313, 3.641, 7.986], [7.584, 9.932, 12.547], [8.502, 9.536, 13.834], [0.012, 2.103, 8.011], [9.955, 3.518, 10.151], [4.516, 6.73, 7.457], [3.172, 1.799, 6.137], [5.078, 5.465, 5.392], [3.427, 1.845, 7.748], [0.189, 4.595, 12.588], [1.426, 2.575, 11.561], [3.462, 0.288, 5.581], [4.916, 3.97, 7.704], [3.906, 6.962, 12.15], [6.584, 10.134, 10.059], [9.313, 2.744, 8.879], [0.314, 5.791, 13.716], [0.502, 9.185, 8.319], [0.726, 2.896, 19.463], [4.449, 4.291, 21.849], [1.972, 2.536, 23.607], [4.781, 6.04, 23.661], [10.031, 2.533, 23.661], [1.972, 6.038, 23.608], [3.424, 9.668, 16.01], [6.471, 6.842, 14.643], [3.338, 9.537, 22.134], [7.221, 9.539, 23.605], [5.926, 7.786, 23.235], [0.674, 4.283, 23.236], [4.448, 0.788, 21.85], [1.921, 7.788, 21.648], [0.674, 7.784, 23.235], [0.513, 8.165, 18.368], [8.378, 7.806, 17.928], [0.677, 0.784, 23.237], [8.589, 9.536, 22.134], [8.175, 2.465, 19.87], [3.294, 7.932, 17.896], [9.701, 0.785, 21.849], [2.839, 2.474, 16.627], [7.171, 7.784, 21.648], [3.183, 2.544, 20.074], [1.972, 9.536, 23.607], [5.004, 0.465, 14.326], [7.223, 6.039, 23.608], [6.088, 5.956, 18.773], [2.913, 9.644, 19.897], [7.386, 4.397, 19.347], [2.421, 1.915, 14.802], [5.487, 1.02, 18.462], [2.139, 7.594, 19.464], [2.23, 4.339, 19.502], [3.337, 6.04, 22.134], [5.924, 0.787, 23.236], [4.78, 9.537, 23.661], [7.219, 2.536, 23.606], [4.301, 9.838, 18.102], [9.58, 9.498, 17.861], [10.032, 6.034, 23.659], [1.921, 4.287, 21.651], [5.838, 9.687, 16.586], [8.588, 2.534, 22.135], [8.588, 6.035, 22.134], [4.778, 2.54, 23.662], [6.998, 5.588, 16.079], [0.088, 0.515, 18.817], [8.349, 9.474, 19.967], [9.699, 4.283, 21.85], [8.259, 0.698, 17.872], [3.338, 2.539, 22.134], [7.171, 0.786, 21.65], [9.042, 4.479, 18.126], [5.923, 4.288, 23.237], [9.704, 2.409, 18.131], [7.168, 4.288, 21.651], [4.691, 3.1, 15.802], [1.921, 0.789, 21.649], [9.699, 7.786, 21.847], [7.074, 7.665, 19.446], [0.856, 2.515, 16.877], [3.301, 6.021, 20.079], [7.053, 0.574, 19.52], [3.265, 4.259, 17.703], [4.45, 7.789, 21.847], [10.031, 9.534, 23.66], [1.842, 1.062, 19.598], [8.405, 6.111, 20.058], [5.191, 4.832, 16.883], [5.782, 9.192, 19.396], [8.676, 4.593, 16.08], [4.632, 5.924, 15.226], [6.469, 3.532, 17.802], [0.079, 7.144, 12.785], [6.79, 1.617, 16.06], [5.089, 8.419, 14.302], [3.979, 9.632, 12.413], [3.597, 3.794, 12.674], [1.799, 6.018, 14.346], [0.12, 9.708, 16.17], [4.23, 2.274, 13.909], [9.74, 6.383, 18.591], [1.813, 8.052, 15.915], [6.214, 8.068, 11.645], [8.94, 2.642, 16.194], [3.521, 5.574, 13.554], [2.906, 0.892, 17.871], [0.08, 1.334, 14.875]]}, "structure_after_r2SCAN": {"cell_angstrom": [10.5, 10.5, 29.0], "elements": "Si Si O O O O Si Si O Si Si Si O O Si O O O O O Si Si Si O Si Si O O Si Si O Si O O O O O Si Si O O O O O O O O O O O Si O Si O O O Si O O O Si O O O O O O O O Si Si O O O O O O O O Hf Hf O Hf Hf O O Hf O O Hf Hf O O O Hf O O O O O O O Hf O O Hf Hf Hf Hf O O Hf Hf O O O Hf Hf O O O O O O Hf O O Hf Hf O O O O Hf O O Hf O O O Hf O Hf O Mg O O O La O La O O O Mg Mg La O O Mg O La", "tags": "010100010111011111010101011000001110111100011011101101011010000110011010122222112222222112211212121211111112222112212221112122121212211111221111111111111111111111", "positions_angstrom": [[0.085, 1.847, 6.41], [1.053, 8.127, 9.425], [5.733, 1.923, 9.072], [8.682, 0.258, 14.723], [9.48, 2.924, 5.778], [9.494, 8.159, 6.349], [8.336, 3.964, 6.405], [0.864, 8.624, 12.481], [6.788, 7.422, 6.12], [3.162, 2.762, 11.507], [6.871, 1.247, 9.976], [5.192, 9.654, 15.141], [6.843, 3.628, 5.831], [10.011, 5.615, 14.834], [5.176, 7.013, 11.001], [3.83, 1.325, 11.854], [5.881, 5.647, 10.519], [10.204, 9.644, 13.008], [8.656, 5.58, 6.301], [6.832, 5.733, 12.942], [0.212, 9.227, 6.701], [10.577, 3.301, 11.622], [4.4, 2.756, 8.677], [9.45, 2.356, 12.434], [8.275, 7.118, 6.781], [8.935, 7.201, 9.771], [8.218, 8.12, 14.283], [4.267, 8.167, 5.338], [3.259, 9.254, 6.088], [3.869, 7.798, 8.457], [1.657, 8.867, 5.977], [5.261, 3.991, 6.092], [7.103, 2.758, 13.843], [10.486, 6.924, 9.51], [1.403, 5.829, 19.0], [4.216, 2.88, 5.466], [4.689, 8.0, 9.799], [7.396, 9.198, 11.098], [7.201, 5.327, 11.44], [3.579, 3.227, 9.982], [1.594, 2.156, 5.86], [10.28, 0.24, 6.214], [2.362, 7.375, 8.884], [8.434, 6.111, 10.796], [1.287, 8.834, 10.885], [8.092, 7.309, 8.402], [8.363, 1.538, 9.422], [2.176, 9.011, 13.352], [6.816, 1.599, 11.544], [3.715, 9.208, 7.659], [7.767, 2.59, 12.428], [8.768, 8.65, 10.472], [5.203, 6.975, 6.017], [7.66, 3.825, 11.378], [8.313, 3.641, 7.986], [7.713, 9.94, 12.464], [8.688, 9.537, 13.706], [0.012, 2.103, 8.011], [10.043, 3.52, 10.104], [4.516, 6.73, 7.457], [3.172, 1.799, 6.137], [5.078, 5.465, 5.392], [3.427, 1.845, 7.748], [0.332, 4.619, 12.498], [1.519, 2.547, 11.587], [3.462, 0.288, 5.581], [4.916, 3.97, 7.704], [4.043, 6.932, 12.089], [6.619, 10.132, 10.021], [9.313, 2.744, 8.879], [0.518, 5.805, 13.629], [0.502, 9.185, 8.319], [1.159, 2.855, 19.259], [4.921, 4.257, 21.68], [2.445, 2.501, 23.438], [5.254, 6.006, 23.491], [10.504, 2.499, 23.492], [2.445, 6.004, 23.438], [3.763, 9.686, 15.902], [6.692, 6.821, 14.534], [3.811, 9.503, 21.964], [7.694, 9.505, 23.436], [6.399, 7.752, 23.066], [1.147, 4.249, 23.067], [4.921, 0.754, 21.681], [2.393, 7.754, 21.479], [1.146, 7.75, 23.066], [0.974, 8.114, 18.139], [8.809, 7.763, 17.768], [1.15, 0.75, 23.067], [9.062, 9.502, 21.964], [8.613, 2.427, 19.702], [3.748, 7.877, 17.748], [10.174, 0.751, 21.68], [3.172, 2.414, 16.438], [7.644, 7.75, 21.479], [3.624, 2.523, 19.913], [2.445, 9.502, 23.438], [5.312, 0.432, 14.165], [7.695, 6.005, 23.439], [6.511, 5.931, 18.671], [3.37, 9.61, 19.733], [7.805, 4.366, 19.191], [2.768, 1.856, 14.623], [5.93, 0.976, 18.298], [2.583, 7.554, 19.302], [2.637, 4.307, 19.351], [3.81, 6.006, 21.965], [6.396, 0.752, 23.067], [5.253, 9.502, 23.491], [7.691, 2.502, 23.436], [4.714, 9.808, 17.965], [10.012, 9.456, 17.714], [10.504, 6.0, 23.489], [2.394, 4.253, 21.481], [6.202, 9.628, 16.395], [9.06, 2.5, 21.966], [9.061, 6.001, 21.964], [5.251, 2.506, 23.493], [7.264, 5.57, 15.939], [0.522, 0.469, 18.654], [8.816, 9.434, 19.804], [10.171, 4.248, 21.681], [8.676, 0.641, 17.714], [3.811, 2.505, 21.964], [7.643, 0.752, 21.48], [9.441, 4.437, 17.96], [6.396, 4.254, 23.068], [10.092, 2.356, 17.951], [7.641, 4.254, 21.482], [5.027, 3.064, 15.681], [2.394, 0.755, 21.48], [10.172, 7.752, 21.677], [7.521, 7.615, 19.293], [1.197, 2.425, 16.675], [3.743, 5.982, 19.904], [7.495, 0.513, 19.363], [3.575, 4.205, 17.526], [4.922, 7.754, 21.678], [10.504, 9.5, 23.491], [2.266, 1.045, 19.442], [8.862, 6.073, 19.89], [5.499, 4.779, 16.76], [6.243, 9.162, 19.221], [8.937, 4.553, 15.963], [4.857, 5.909, 15.163], [6.852, 3.515, 17.658], [0.276, 7.154, 12.708], [7.113, 1.582, 15.976], [5.293, 8.371, 14.169], [4.156, 9.635, 12.303], [3.772, 3.772, 12.618], [2.014, 6.012, 14.238], [0.471, 9.688, 15.988], [4.623, 2.274, 13.759], [10.17, 6.328, 18.388], [2.184, 8.015, 15.79], [6.346, 8.044, 11.545], [9.274, 2.608, 16.034], [3.742, 5.548, 13.488], [3.334, 0.887, 17.734], [0.397, 1.282, 14.686]]}, "run_times": ["melt and quench of 2 cells with the learned potential PET-MAD, 64 runs (162 atoms): 2,331 to 4,431 s each on 4 vCPUs (AMD EPYC, Intel Xeon).", "r²SCAN relaxation, 128 runs (162 atoms): 132 to 919 s each on 16 vCPUs (AMD EPYC, Intel Xeon).", "HSE06 single point, 4 runs (162 atoms): 407 to 680 s each on 16 vCPUs (AMD EPYC, Intel Xeon)."]}